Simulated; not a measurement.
{"material": "amorphous Al₇₈Y₂₂ oxide", "family": "amorphous high-κ oxides", "design": {"base": "Al", "second": "Y", "second_percent": 22, "third": null, "third_percent": 0, "fourth": null, "fourth_percent": 0, "nitrogen": 0}, "nominal_atomic_percent": {"Al": 31.2, "O": 60.0, "Y": 8.8}, "method": "One cell of this glass, which learned potentials quenched from the melt and DFT then relaxed. One cell's values scatter about the glass's. Springs kept the hot anions from pairing. So fast a quench leaves more disorder than a real glass has, and the composition may really crystallise or unmix. VASP then calculated the cells in r²SCAN+rVV10 at one k-point, without spin. A cell counts as relaxed if no force is over 0.15 eV/Å. A learned potential proposes how the ions follow a strain or a field, and directions in which it slides are pinned. That can leave one cell's modulus a fifth too high. The moduli are Voigt's averages, an upper bound. Neighbours are counted within 1.32 times the cation's usual distance to its three nearest anions, and their means are over the cations. The mean bond length averages each kind of bond's median. The formation energy is from the elements' crystals and molecules, whose runs had their own cutoff and k-meshes, with no correction. The electrons' responses are plain r²SCAN's. The spectrum is of independent electrons on a finer mesh, with the empty bands raised by HSE06's shift. Tauc's line is fitted where α is 30,000 to 200,000 per cm, and no gap is given where it ends well below the cells' lowest transitions. The index is at 633 nm, from ε∞ in a finite field, with that spectrum's dispersion.", "check_against_measurements": {"summary": "Against measurements on dense films and bulk glasses of oxides and oxynitrides, this method's mean error, and its root-mean-square error in a change, were: density 1% low and 5% (45 cases); Young's modulus 18% low and 21% (29 cases); index 1% high and 3% (34 cases); dielectric constant κ 3% low and 37% (76 cases); Tauc gap 13% low and 23% (31 cases, and 1 with no value). Over amorphous materials of all sorts, they were 1% high and 2% for 50 bond lengths, and 1% high and 13% for 53 coordination numbers. No formation energy or thermal conductivity was compared.", "properties": {"density": {"bar": "met", "least_change_taken_as_resolved": "12%"}, "Young's modulus": {"bar": "missed, with an error in a change of 21% (23% among films), against a bar of 11% and 64% for predicting no change", "least_change_taken_as_resolved": "26%"}, "refractive index": {"bar": "missed, with an error in a change of 4.1% among films, against a bar of 3.5% and 19% for predicting no change", "least_change_taken_as_resolved": "7%"}, "dielectric constant κ": {"bar": "missed, with an error in a change of 37% (45% among films), against a bar of 15% and 90% for predicting no change", "least_change_taken_as_resolved": "57%"}, "Tauc gap": {"bar": "missed, with an error in a change of 23%, against a bar of 9% and 39% for predicting no change", "least_change_taken_as_resolved": "26%"}, "mean bond length": {"bar": "missed, with an error in a change of 2.7% among films, against a bar of 2% and 22% for predicting no change", "least_change_taken_as_resolved": "4%"}, "mean coordination number": {"bar": "missed, with an error in a change of 13% (15% among films), against a bar of 10% and 69% for predicting no change", "least_change_taken_as_resolved": "17%"}}}, "atoms_in_the_cell": {"Al": 31, "O": 60, "Y": 9}, "density_g_per_cm3": 3.69, "youngs_modulus_gpa": 130.573, "mean_coordination": 4.875, "mean_bond_length_angstrom": 1.941, "formation_energy_ev_per_atom": -3.385, "bulk_modulus_gpa": 82.985, "shear_modulus_gpa": 52.746, "failures": [], "structure_from_the_learned_potential": {"cubic_cell_side_angstrom": 10.556, "positions_angstrom": {"Al": [[8.159, 4.506, 2.276], [0.221, 3.721, 6.864], [3.406, 4.077, 0.35], [0.362, 7.687, 2.843], [8.755, 8.812, 8.437], [2.08, 6.232, 9.24], [2.489, 9.416, 4.859], [6.584, 3.029, 7.543], [7.198, 0.881, 3.469], [3.915, 6.473, 4.472], [4.015, 10.551, 0.105], [1.835, 10.516, 2.398], [9.121, 6.17, 6.88], [9.358, 1.435, 8.424], [10.434, 7.391, 10.415], [0.856, 4.603, 1.909], [7.728, 7.28, 1.196], [8.218, 3.94, 5.142], [6.085, 10.005, 1.52], [1.587, 1.15, 6.454], [4.597, 5.438, 7.096], [3.873, 3.098, 8.13], [1.508, 6.669, 6.228], [2.315, 3.916, 4.633], [5.504, 5.384, 1.997], [6.541, 10.063, 8.519], [5.505, 8.286, 6.15], [5.486, 3.7, 4.483], [8.092, 7.07, 4.267], [4.614, 1.027, 3.259], [4.077, 0.44, 7.523]], "O": [[4.73, 1.052, 1.464], [7.503, 8.981, 1.308], [3.107, 4.617, 7.619], [2.643, 1.843, 7.769], [3.366, 10.27, 9.011], [8.142, 6.361, 2.636], [2.347, 5.735, 4.972], [3.372, 5.743, 10.33], [9.916, 1.241, 10.103], [0.02, 3.058, 8.465], [4.776, 3.949, 1.352], [6.947, 8.024, 5.172], [1.804, 8.789, 3.058], [1.241, 8.363, 5.77], [1.138, 3.715, 3.375], [1.743, 3.65, 0.681], [6.704, 3.471, 5.859], [10.119, 8.926, 9.469], [8.217, 5.364, 8.102], [5.152, 1.917, 7.548], [5.877, 10.218, 3.3], [2.294, 7.09, 7.73], [7.836, 2.514, 8.659], [5.841, 0.283, 9.924], [5.451, 9.829, 7.131], [8.449, 5.684, 5.319], [9.31, 7.901, 7.065], [6.116, 6.555, 0.82], [8.588, 3.346, 3.546], [3.97, 8.143, 5.103], [0.293, 0.491, 7.587], [0.243, 0.658, 2.348], [0.843, 0.338, 5.01], [10.16, 8.265, 1.397], [6.449, 4.66, 3.28], [5.282, 7.007, 7.433], [8.67, 6.711, 10.379], [9.401, 3.045, 6.043], [2.866, 10.363, 6.387], [7.42, 4.117, 0.668], [5.553, 4.352, 8.219], [1.764, 7.829, 10.153], [3.804, 2.737, 9.847], [4.906, 5.325, 5.37], [4.598, 9.094, 0.949], [0.221, 5.501, 6.678], [1.262, 6.302, 2.186], [0.415, 5.817, 9.62], [7.447, 0.97, 1.666], [7.124, 8.444, 8.909], [5.947, 2.055, 3.845], [3.09, 0.251, 3.653], [8.257, 10.505, 7.983], [4.216, 6.319, 2.787], [3.809, 3.151, 4.304], [2.307, 0.226, 0.725], [9.677, 7.919, 4.098], [8.62, 0.512, 4.363], [9.769, 4.452, 1.457], [1.396, 2.892, 5.81]], "Y": [[9.714, 9.584, 5.53], [10.323, 2.041, 3.996], [1.505, 1.843, 9.857], [9.322, 10.33, 1.014], [1.607, 9.128, 8.29], [9.245, 4.366, 9.863], [3.154, 7.531, 1.296], [6.563, 6.333, 9.195], [6.156, 2.383, 0.356]]}}, "structure_relaxed_by_dft": {"cubic_cell_side_angstrom": 10.533, "positions_angstrom": {"Al": [[8.154, 4.502, 2.257], [0.233, 3.72, 6.846], [3.429, 4.05, 0.374], [0.355, 7.674, 2.832], [8.736, 8.766, 8.435], [2.132, 6.111, 9.141], [2.469, 9.427, 4.835], [6.557, 3.044, 7.52], [7.187, 0.903, 3.492], [3.875, 6.462, 4.466], [4.041, 0.005, 0.086], [1.844, 10.488, 2.374], [9.072, 6.146, 6.856], [9.335, 1.427, 8.392], [10.461, 7.354, 10.366], [0.857, 4.595, 1.887], [7.739, 7.271, 1.181], [8.199, 3.929, 5.106], [6.047, 9.968, 1.616], [1.59, 1.156, 6.452], [4.491, 5.461, 7.135], [3.863, 3.086, 8.163], [1.468, 6.668, 6.186], [2.316, 3.887, 4.591], [5.498, 5.388, 2.009], [6.533, 10.046, 8.494], [5.48, 8.275, 6.127], [5.47, 3.715, 4.485], [8.077, 7.051, 4.238], [4.578, 1.124, 3.294], [4.082, 0.441, 7.501]], "O": [[4.733, 1.038, 1.489], [7.475, 8.96, 1.363], [3.02, 4.635, 7.782], [2.628, 1.836, 7.793], [3.396, 10.205, 8.975], [8.171, 6.343, 2.607], [2.307, 5.705, 4.949], [3.418, 5.712, 10.312], [9.876, 1.233, 10.078], [0.007, 3.037, 8.435], [4.776, 3.929, 1.406], [6.901, 7.961, 5.144], [1.794, 8.776, 3.057], [1.227, 8.368, 5.762], [1.138, 3.694, 3.345], [1.756, 3.645, 0.672], [6.689, 3.497, 5.848], [10.134, 8.887, 9.418], [8.153, 5.333, 8.064], [5.12, 1.934, 7.487], [5.839, 10.241, 3.376], [2.323, 7.055, 7.659], [7.811, 2.504, 8.621], [5.812, 0.322, 9.863], [5.462, 9.817, 7.092], [8.453, 5.666, 5.279], [9.259, 7.872, 7.041], [6.117, 6.553, 0.834], [8.565, 3.324, 3.513], [3.94, 8.125, 5.098], [0.276, 0.492, 7.547], [0.255, 0.665, 2.316], [0.858, 0.346, 4.995], [10.158, 8.244, 1.369], [6.442, 4.712, 3.318], [5.243, 7.008, 7.427], [8.673, 6.706, 10.327], [9.4, 3.051, 6.003], [2.878, 10.369, 6.354], [7.389, 4.126, 0.66], [5.479, 4.336, 8.197], [1.794, 7.766, 10.083], [3.838, 2.689, 9.871], [4.788, 5.267, 5.407], [4.601, 9.077, 0.954], [0.204, 5.496, 6.67], [1.255, 6.29, 2.17], [0.444, 5.77, 9.573], [7.431, 0.957, 1.689], [7.098, 8.43, 8.919], [5.971, 2.109, 3.826], [3.078, 0.268, 3.63], [8.248, 10.463, 7.968], [4.191, 6.305, 2.787], [3.805, 3.083, 4.244], [2.324, 0.216, 0.702], [9.653, 7.917, 4.086], [8.612, 0.518, 4.373], [9.753, 4.428, 1.43], [1.432, 2.901, 5.812]], "Y": [[9.7, 9.581, 5.548], [10.307, 2.026, 3.971], [1.48, 1.832, 9.866], [9.291, 10.302, 1.017], [1.632, 9.083, 8.257], [9.22, 4.352, 9.823], [3.15, 7.509, 1.259], [6.522, 6.317, 9.187], [6.145, 2.367, 0.377]]}}, "run_times": ["melt and quench on the learned potential PET-MAD-S 1.6, 5 runs (100 atoms): 2,880 to 4,366 s each on 4 vCPUs (AMD EPYC, Intel Xeon).", "r²SCAN+rVV10 relaxation in VASP, 6 runs (100 atoms): 228 to 473 s each on 16 vCPUs (AMD EPYC, Intel Xeon).", "r²SCAN response to a field in VASP, 4 runs (100 atoms): 593 to 1,290 s each on 16 vCPUs (AMD EPYC, Intel Xeon).", "r²SCAN+rVV10 force constants in VASP, 4 runs (100 atoms): 442 to 601 s each on 16 vCPUs (AMD EPYC, Intel Xeon).", "r²SCAN+rVV10 elastic constants in VASP, 6 runs (100 atoms): 606 to 887 s each on 16 vCPUs (AMD EPYC, Intel Xeon).", "HSE06 levels in VASP, 4 runs (100 atoms): 138 to 214 s each on 16 vCPUs (AMD EPYC, Intel Xeon).", "r²SCAN optical spectrum in VASP, 4 runs (100 atoms): 358 to 426 s each on 16 vCPUs (AMD EPYC).", "melt and quench on the learned potential PET-MAD-S 1.6 (with VASP's single points, to correct its pressure) (100 atoms): 5,497 s on 4 vCPUs (AMD EPYC)."]}